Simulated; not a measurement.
{"material": "amorphous La₆₁Al₂₉Ba₁₀ oxynitride with 31% N", "nominal_atomic_percent": {"Al": 12.86, "Ba": 4.43, "La": 27.05, "N": 17.26, "O": 38.41}, "how_its_cells_were_made": "The learned potential PET-MAD-S 1.6 cooled 6 melts of about 98 atoms (starting temperature 3700 to 4100 K) at 82 to 90 K/ps, with its pressure corrected to DFT's, to 45% of their starting temperature, and then to 300 K in a few ps. VASP, in r²SCAN+rVV10 without spin, then relaxed each glass's atoms and volume at 0 K. Springs kept the hot anions from pairing. So fast a quench leaves more disorder than a real glass has, and the composition may really crystallise or unmix.", "cell": "Number 4 of 6. One cell's values scatter about the glass's.", "atoms_in_the_cell": {"Al": 13, "Ba": 4, "La": 28, "N": 17, "O": 40}, "structure": {"method": "A learned potential's quench, last relaxed in r²SCAN+rVV10 by our DFT code.", "cubic_cell_side_angstrom": 11.857, "positions_angstrom": {"Al": [[5.44, 11.7, 6.88], [1.59, 10.82, 8.58], [2.0, 7.77, 5.31], [2.33, 0.72, 7.07], [7.02, 3.53, 9.38], [10.97, 7.15, 6.24], [8.43, 1.42, 7.46], [3.95, 5.07, 0.54], [2.62, 2.02, 4.43], [10.44, 10.56, 2.41], [4.01, 8.91, 8.03], [4.88, 0.86, 3.97], [9.32, 3.56, 10.41]], "Ba": [[10.3, 8.07, 10.45], [0.1, 5.17, 3.68], [0.88, 11.04, 11.74], [7.65, 9.44, 7.85]], "La": [[6.47, 2.32, 0.79], [4.02, 4.9, 3.75], [5.7, 2.81, 6.67], [9.13, 0.29, 10.41], [3.57, 8.0, 11.07], [1.26, 10.85, 4.2], [9.56, 5.01, 7.75], [5.35, 6.18, 6.77], [7.7, 9.89, 0.61], [10.9, 1.74, 5.42], [6.82, 6.56, 10.09], [5.38, 11.73, 10.14], [1.01, 7.83, 8.45], [0.55, 5.04, 11.09], [8.47, 8.0, 4.45], [5.86, 7.16, 1.93], [11.59, 2.01, 8.95], [10.48, 1.8, 1.71], [10.85, 10.14, 6.81], [8.24, 4.07, 4.2], [2.72, 2.23, 1.36], [9.06, 5.45, 0.98], [4.94, 9.17, 4.82], [4.4, 10.9, 1.54], [3.33, 2.67, 9.57], [1.6, 4.27, 6.81], [1.5, 7.82, 2.01], [7.95, 11.76, 4.27]], "N": [[1.52, 10.91, 6.71], [10.44, 2.37, 11.19], [5.7, 11.57, 5.13], [1.58, 1.93, 5.9], [1.83, 0.76, 8.97], [3.33, 6.41, 1.62], [4.07, 0.79, 11.82], [10.13, 8.03, 7.66], [8.26, 2.08, 5.72], [7.2, 0.3, 11.53], [10.68, 0.02, 3.72], [0.23, 8.29, 5.35], [6.87, 5.03, 8.29], [8.6, 2.65, 8.89], [3.12, 0.48, 3.38], [10.01, 5.27, 10.12], [1.34, 7.16, 10.56]], "O": [[7.62, 4.06, 11.04], [4.79, 3.92, 1.62], [5.65, 2.48, 9.55], [3.17, 8.01, 6.74], [6.7, 7.96, 6.0], [2.83, 9.58, 9.15], [7.92, 7.36, 0.19], [5.09, 10.12, 7.49], [5.0, 7.71, 8.86], [8.96, 9.64, 2.73], [8.56, 9.83, 10.28], [2.66, 8.85, 4.02], [8.71, 10.1, 5.63], [8.3, 3.3, 1.97], [5.4, 9.64, 11.56], [6.11, 4.55, 5.21], [6.05, 0.87, 2.65], [11.11, 3.38, 7.13], [3.88, 4.17, 7.41], [2.27, 6.03, 5.0], [7.91, 6.21, 2.88], [0.75, 1.31, 1.14], [2.82, 4.03, 11.52], [6.04, 9.34, 2.69], [9.92, 0.43, 7.68], [10.04, 11.3, 0.79], [10.5, 3.22, 3.74], [2.1, 3.4, 3.45], [0.1, 10.06, 9.19], [5.11, 6.02, 11.43], [5.09, 6.96, 4.05], [11.36, 5.91, 1.31], [4.13, 0.94, 7.36], [1.29, 3.74, 9.13], [0.13, 6.02, 7.18], [6.92, 0.38, 7.79], [9.8, 6.1, 5.33], [2.68, 9.43, 0.84], [4.38, 2.44, 4.67], [0.13, 9.75, 2.18]]}}, "density": {"method": "The volume that VASP's r²SCAN+rVV10 gave after the learned potential's quench.", "known_error": "It was 4% from the measured density (root mean square) in 45 oxide glasses and dense films.", "g_per_cm3": 5.65}, "thermal_conductivity": {"method": "Calculated by the harmonic theory of Allen and Feldman, in r²SCAN+rVV10 without spin, by our plane-wave PAW DFT code. That relaxed the cell's atoms again at its volume, to 0.003 eV/Å, and found its force constants by perturbation theory, at 500 eV and Γ. They were interpolated to 4×4×4 wavevectors, with the long-ranged forces of the Born charges. A mode's diffusivity sums its couplings to the others by the heat flux, and we gave that sum's delta function a Gaussian's standard deviation of 0.88 meV, which is four spacings of the lower half of the modes. The modes have Bose–Einstein statistics, and the structure is frozen at every temperature. Anharmonicity, the long free paths of sound waves, any electrons' heat and a film's interfaces are left out.", "known_error": "It usually reads low, and it failed its check on films. For about 55 bulk oxide glasses at room temperature, it gave a median 0.8 of the measured value, and 0.65 to 1.1 for eight in ten. About a quarter of those were measured as diffusivities, which we multiplied by our own heat capacities. For 19 oxide and nitride films the median was 0.8 too, but that range was 0.5 to 1.6, and it predicted the changes between one laboratory's films no better than assuming none. In–Zn and In–Ga–Zn oxides read 0.45 to 0.75, and no oxide of Hf or Zr could be checked. Other temperatures are nearly unchecked, and the cold values can be much lower still, as Si₃N₄'s was at 100 K.", "at_300_k_w_per_m_k": 0.686, "along_x_y_and_z_at_300_k_w_per_m_k": [0.702, 0.683, 0.673], "by_temperature_w_per_m_k": {"100 K": 0.383, "150 K": 0.508, "200 K": 0.592, "250 K": 0.648, "300 K": 0.686, "400 K": 0.731, "500 K": 0.756, "600 K": 0.77}}, "dielectric_response": {"method": "Perturbation theory in r²SCAN+rVV10 by our DFT code, on a shifted 2×2×2 mesh, with the ions' part from the harmonic modes at Γ. One soft mode can dominate that part in a cell.", "known_error": "These weren't themselves checked against measurements. In 356 oxide cells both constants were a median 2% above those of a method in VASP, whose static constant erred by about 25% against measured oxides. That one was 1.6 to 1.8 times too high for five of nine films with much La or Zr, and only 0.4 to 0.6 of the four highest measured constants, those of Nb₂O₅, SrTa₂O₆, LaLuO₃ and a bismuth borate.", "electronic_dielectric_constant": 4.74, "static_dielectric_constant": 24.7, "mean_born_charges_e": {"Al": 2.45, "Ba": 2.74, "La": 4.0, "N": -3.04, "O": -2.58}}, "run_times": ["r²SCAN+rVV10 relaxation, perturbation theory with a field and Allen–Feldman sums in our DFT code (102 atoms): 770 s on 16 vCPUs (AMD EPYC)."]}